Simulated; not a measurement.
{"property": "core-level binding energies and their shifts (XPS)", "surface": "fluorinated bixbyite Y₂O₃(111), with 9.3 F per nm²", "species": "The face's own top atoms, with nothing added.", "structure_from": "r²SCAN+rVV10 in our DFT code relaxed it.", "series": ["Core levels of bixbyite Y₂O₃(111), changing how the surface is ended"], "slab": "The slab was cut from the bulk crystal, with 3 trilayers, of which the lowest is held. Some of the top layer's O were each exchanged for two F, at places that were sought with the learned potential PET-MAD and ranked in r²SCAN+rVV10. That layer is a disordered oxyfluoride, with one F in six below the plane of its Y, and one in the next trilayer. Its back is bare and relaxed. Here its cell has 63 O, 48 Y and 18 F in all, on 1.94 nm². The ending has many forms. This is the lowest that a search found in this cell, and an adsorbate may bring about a lower one. The slab's highest filled level lies in its lower half, about 0.6 eV inside the upper half's gap. The slab's lowest empty level lies in its lower half, about 0.6 eV inside the upper half's gap.", "definition": "A binding energy is the energy that takes one electron out of that atom's core shell, with the other electrons relaxed and the nuclei held, as in the main line of an X-ray photoelectron spectrum (XPS). It counts from the clean face's vacuum level, with the substrate's own lines held where they are on the clean face, as spectra are aligned in practice. A measured spectrum counts from the sample's Fermi level, and so lies several eV lower, so it's the distances between the lines here, the substrate's included, that compare with one. A shift is this line less the other, so that a positive one is a higher binding energy. Its initial-state part is the change in the depth of the shell's Kohn–Sham level without a hole, and its final-state part is the rest, which is negative where the hole is better screened. Satellites, multiplets and vibrations are left out.", "method": "Plane-wave PAW DFT in VASP 6.6.1, in r²SCAN, HSE06 and PBEsol, all on that one structure, with a cutoff of 450 eV, real-space projectors, Gaussian smearing of 0.05 eV, the Γ point, and the Coulomb kernel cut off across the vacuum. The PAW files are O, Y_sv and F. Each energy is the difference of two self-consistent total energies, with and without the hole (ΔSCF). The hole is spherical and has no spin, and the rest of the core is frozen. The runs have no spin. The electron leaves the slab. Our own classical correction turns the thin slab, with a hole in every cell, into a thick solid with one hole. It treats the hole as a charge in a layered dielectric (after Komsa and Pasquarello, Phys. Rev. Lett. 110, 095505, 2013), whose permittivity is the slab's own answer to a field in r²SCAN. With a hole the bands' fillings are held, with few or no empty bands, so VASP's warnings of too few bands and of their order are expected. The energy is minimised until a step gains under 3 meV, or for at most 16 steps (twice, if those still gain over 30), in PBEsol from the ground state's orbitals, and then in each other functional from the last one's. That aims at the state which grows out of the ground state, though where the hole pulls an empty level down, electrons can drift into it. Charges are Bader's, from critic2, and count the hole's own. They're only a rough guide to a shift, since a hole makes its atom's basin swell, and the border between two atoms of one element moves easily. A bond here is a distance within about 0.4 Å of the sum of two covalent radii.", "scale": "The calculation gives only differences, so each functional is made to match one measured line of each element, which no shift depends on: F 1s at 694.31 eV in HF gas (as given by Beach, 1985); Y 3d5/2 at 155.8 eV from the Fermi level in yttrium (as given by the X-Ray Data Booklet), with HSE06 made to match r²SCAN on YCp3 gas instead; O 1s at 539.9 eV in H2O gas (as given by Ozaki et al., 2016). ", "known_errors": "Our lab check was on OH, water and small molecules on oxides, half of them on TiO₂. r²SCAN missed 14 measured shifts between two lines of one element in one sample by 0.30 eV on average, or 11% of their mean size (HSE06 by 0.31 eV and PBEsol by 0.29 eV), and by 1.1 at most, and had the right sign in 14 of the 14 of 0.2 eV or more. It missed 4 distances between lines of unlike elements by 0.34 eV on average, or 0.16% (HSE06 by 0.26 eV and PBEsol by 0.53 eV), and by 0.5 at most. That met our own marks. It had no case like this one, with such a species on this sort of substrate, so these values' errors may be larger. A transition metal's own line in a compound is less sure: r²SCAN missed 6 measured shifts of Ti, Cr, Fe and Co between gases by 0.45 eV on average, or 18% (HSE06 by 0.30 eV). The scale of Y is set in a metallic crystal, and carries over to other materials less well. On such scales r²SCAN's binding energies of gases were off from measurements by -0.1 to +0.1 eV for Sn, -1.2 to -0.3 eV for Ti, -1.1 to -0.3 eV for Cr, +0.3 to +0.4 eV for Fe and +0.2 to +0.9 eV for Co (at most 0.3%), and no other element was tested. A distance between such a line and another element's has that error too, and shifts between like compounds should be surer. On the molecules by which we chose the PAW files, r²SCAN's shifts differed on average from those of all-electron PySCF, whose whole core relaxes, by 0.03 eV for F (3%; 8 molecules; 0.01 eV in the final-state part alone), 0.01 eV for Y (1%; 3 molecules; 0.03 eV in the final-state part alone) and 0.03 eV for O (2%; 8 molecules; 0.05 eV in the final-state part alone). In tests on a few insulators and semiconductors, a line moved by 0.03 eV on average and 0.16 at most with the holes twice as far apart, at the same coverage (21 holes, in PBEsol); by 0.03 eV on average and 0.10 at most with a thicker slab (9 holes, in PBEsol); by 0.01 eV on average and 0.08 at most with a finer k-mesh (15 holes, in PBEsol); by 0.03 eV on average and 0.13 at most with a cutoff of 600 eV and exact projectors (9 holes, in r²SCAN). Between our thin slabs of one compound, the distance of the substrate's own lines from each other varies by up to about 0.4 eV (0.7 in SrTiO₃). A line also depends on its structure: bonds 0.02 Å shorter moved one molecule's Hf 4f by 0.22 eV.", "substrate": {"about": "Its own lines are of a hole on one atom near the clean slab's middle, which is only 4 Å under its outermost atoms, moved by their initial-state shifts to the mean of that element's atoms there.", "binding_energy_eV": {"Y 3d5/2": {"r²SCAN": 160.69, "HSE06": 160.8, "PBEsol": 160.67}, "O 1s": {"r²SCAN": 533.85, "HSE06": 533.79, "PBEsol": 534.14}}, "standard_deviation_of_those_atoms'_levels_in_r²SCAN_eV": {"Y": 0.1, "O": 0.14}, "electronic_permittivity_in_the_slab's_middle_in_r²SCAN": 3.9}, "lines": [{"line": "F 1s", "atom": "F1", "which_is": "F bonded to 3 Y", "atoms_like_it_with_itself": 15, "bond_lengths_ang": {"Y": [2.29, 2.4, 2.46]}, "height_over_the_clean_face's_outermost_heavy_atom_ang": -0.3, "binding_energy_eV": {"r²SCAN": 689.66, "HSE06": 689.58, "PBEsol": 689.68}, "in_r²SCAN": {"bader_charge_without_and_with_the_hole_e": [-0.84, -0.04], "range_of_the_like_atoms'_initial-state_shifts_from_this_one_eV": [-0.47, 0.39], "correction_for_the_hole's_images_already_included_eV": 1.66}}, {"line": "Y 3d5/2", "atom": "Y2", "which_is": "Y bonded to 4 O and 2 F", "atoms_like_it_with_itself": 1, "bond_lengths_ang": {"O": [2.2, 2.22, 2.28, 2.33], "F": [2.29, 2.38]}, "height_over_the_clean_face's_outermost_heavy_atom_ang": -0.9, "binding_energy_eV": {"r²SCAN": 161.91, "HSE06": 162.05, "PBEsol": 161.82}, "shifts": [{"from": "the substrate's own line", "eV": {"r²SCAN": 1.22, "HSE06": 1.26, "PBEsol": 1.15}, "initial-state_part_in_r²SCAN_eV": 0.98, "final-state_part_in_r²SCAN_eV": 0.24}], "in_r²SCAN": {"bader_charge_without_and_with_the_hole_e": [2.27, 2.6], "correction_for_the_hole's_images_already_included_eV": 1.61}}, {"line": "O 1s", "atom": "O3", "which_is": "O bonded to 3 Y", "atoms_like_it_with_itself": 1, "bond_lengths_ang": {"Y": [2.16, 2.21, 2.22]}, "height_over_the_clean_face's_outermost_heavy_atom_ang": -0.3, "binding_energy_eV": {"r²SCAN": 533.75, "HSE06": 533.69, "PBEsol": 534.02}, "shifts": [{"from": "the substrate's own line", "eV": {"r²SCAN": -0.1, "HSE06": -0.1, "PBEsol": -0.12}, "initial-state_part_in_r²SCAN_eV": -0.22, "final-state_part_in_r²SCAN_eV": 0.12}], "in_r²SCAN": {"bader_charge_without_and_with_the_hole_e": [-1.42, -0.83], "correction_for_the_hole's_images_already_included_eV": 1.65}}, {"line": "F 1s", "atom": "F4", "which_is": "F bonded to 4 Y", "atoms_like_it_with_itself": 1, "bond_lengths_ang": {"Y": [2.26, 2.26, 2.36, 2.82]}, "height_over_the_clean_face's_outermost_heavy_atom_ang": -1.6, "binding_energy_eV": {"r²SCAN": 690.15, "HSE06": 690.07, "PBEsol": 690.16}, "in_r²SCAN": {"bader_charge_without_and_with_the_hole_e": [-0.83, -0.06], "correction_for_the_hole's_images_already_included_eV": 1.58}}, {"line": "Y 3d5/2", "atom": "Y5", "which_is": "Y bonded to 3 O and 3 F", "atoms_like_it_with_itself": 2, "bond_lengths_ang": {"O": [2.18, 2.2, 2.25], "F": [2.3, 2.3, 2.41]}, "height_over_the_clean_face's_outermost_heavy_atom_ang": -1.0, "binding_energy_eV": {"r²SCAN": 162.35, "HSE06": 162.52, "PBEsol": 162.23}, "shifts": [{"from": "the substrate's own line", "eV": {"r²SCAN": 1.65, "HSE06": 1.73, "PBEsol": 1.56}, "initial-state_part_in_r²SCAN_eV": 1.38, "final-state_part_in_r²SCAN_eV": 0.27}], "in_r²SCAN": {"bader_charge_without_and_with_the_hole_e": [2.28, 2.62], "range_of_the_like_atoms'_initial-state_shifts_from_this_one_eV": [0.0, 0.09], "correction_for_the_hole's_images_already_included_eV": 1.59}}, {"line": "Y 3d5/2", "atom": "Y6", "which_is": "Y bonded to 3 O and 4 F", "atoms_like_it_with_itself": 5, "bond_lengths_ang": {"O": [2.16, 2.21, 2.27], "F": [2.32, 2.34, 2.42, 2.45]}, "height_over_the_clean_face's_outermost_heavy_atom_ang": -1.2, "binding_energy_eV": {"r²SCAN": 162.24, "HSE06": 162.4, "PBEsol": 162.12}, "shifts": [{"from": "the substrate's own line", "eV": {"r²SCAN": 1.55, "HSE06": 1.6, "PBEsol": 1.44}, "initial-state_part_in_r²SCAN_eV": 1.32, "final-state_part_in_r²SCAN_eV": 0.23}], "in_r²SCAN": {"bader_charge_without_and_with_the_hole_e": [2.28, 2.62], "range_of_the_like_atoms'_initial-state_shifts_from_this_one_eV": [-0.11, 0.09], "correction_for_the_hole's_images_already_included_eV": 1.58}}, {"line": "Y 3d5/2", "atom": "Y7", "which_is": "Y bonded to 4 O and 3 F", "atoms_like_it_with_itself": 8, "bond_lengths_ang": {"O": [2.21, 2.25, 2.3, 2.3], "F": [2.34, 2.4, 2.55]}, "height_over_the_clean_face's_outermost_heavy_atom_ang": -1.3, "binding_energy_eV": {"r²SCAN": 161.88, "HSE06": 162.02, "PBEsol": 161.78}, "shifts": [{"from": "the substrate's own line", "eV": {"r²SCAN": 1.19, "HSE06": 1.22, "PBEsol": 1.1}, "initial-state_part_in_r²SCAN_eV": 1.05, "final-state_part_in_r²SCAN_eV": 0.14}], "in_r²SCAN": {"bader_charge_without_and_with_the_hole_e": [2.25, 2.58], "range_of_the_like_atoms'_initial-state_shifts_from_this_one_eV": [-0.22, 0.22], "correction_for_the_hole's_images_already_included_eV": 1.58}}, {"line": "O 1s", "atom": "O8", "which_is": "O bonded to 4 Y", "atoms_like_it_with_itself": 14, "bond_lengths_ang": {"Y": [2.23, 2.28, 2.31, 2.33]}, "height_over_the_clean_face's_outermost_heavy_atom_ang": -1.9, "binding_energy_eV": {"r²SCAN": 534.12, "HSE06": 534.07, "PBEsol": 534.39}, "shifts": [{"from": "the substrate's own line", "eV": {"r²SCAN": 0.27, "HSE06": 0.28, "PBEsol": 0.25}, "initial-state_part_in_r²SCAN_eV": 0.19, "final-state_part_in_r²SCAN_eV": 0.08}], "in_r²SCAN": {"bader_charge_without_and_with_the_hole_e": [-1.45, -0.86], "range_of_the_like_atoms'_initial-state_shifts_from_this_one_eV": [-0.52, 0.27], "correction_for_the_hole's_images_already_included_eV": 1.56}}], "agreement_of_the_functionals": {"shifts_whose_sign_they_agree_on": 6, "shifts_whose_sign_they_disagree_on": 0, "their_mean_span": "0.10 eV, or 10% of the shifts' mean size"}, "structure": {"about": "In Å, with z along the outward normal. The atoms with lines are numbered, and the slab's nearest atoms follow.", "cell_ang": [[14.966, 0.0, 0.0], [-7.483, 12.961, 0.0], [0.0, 0.0, 19.0]], "atoms": ["F1 0.00 0.00 0.00", "Y2 -3.73 4.27 -0.67", "O3 -5.57 3.18 -0.08", "F4 -14.79 8.70 -1.35", "Y5 -9.22 1.14 -0.72", "Y6 -9.23 7.69 -0.95", "Y7 -7.20 4.28 -1.08", "O8 -1.93 5.40 -1.62", "O -7.45 8.79 -1.47", "Y -5.48 1.26 -1.06", "O -9.20 -0.81 -1.69", "O -5.30 5.42 -1.70", "O -11.01 2.07 -1.62", "O -9.17 7.35 -3.14", "Y -1.84 7.54 -0.97", "O -7.46 4.60 -3.30", "O -7.54 2.13 -1.84", "Y -14.83 10.96 -1.15", "Y -12.90 7.56 -0.89", "O -11.07 8.85 -1.60", "Y -1.55 5.60 -3.86", "O -3.56 2.33 -1.84", "Y 0.15 -2.04 -1.05", "F -1.86 3.25 0.20", "F -9.19 3.26 0.16", "F -10.95 -0.02 0.25", "Y 0.03 4.38 -0.94", "F -9.25 5.39 -1.28", "F -11.03 6.65 0.12", "F -3.64 6.47 0.24", "Y -1.75 1.14 -1.17", "F -7.32 6.45 -0.05"]}, "run_times": ["the ground state of a slab in VASP, in PBEsol and then r²SCAN and then HSE06, with its answer to a field (129 atoms): 5,197 s on 16 vCPUs (Intel Xeon).", "a core hole of a slab in VASP, in PBEsol and then r²SCAN and then HSE06, 10 runs (129 atoms): 1,827 to 3,807 s each on 16 vCPUs (AMD EPYC, Intel Xeon)."]}